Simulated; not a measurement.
{"formula": "BaNiO2", "space_group": "Cmcm", "property": "barrier to an ion's migration", "of": {"ion": "Ba", "charge": 2, "mechanism": "vacancy", "path": "the easiest"}, "method": {"name": "HSE06 in a supercell, on paths from nudged elastic bands in the learned potential PET-MAD", "program": "The DFT code, with UPET 0.3.1 and ASE 3.30 for the paths", "known_error": "In our tests on 21 barriers of charged defects in insulators, nearly all of them vacancies, HSE06 missed the measured one by 0.16 eV on average and was too low in 17, where r²SCAN missed by 0.13 eV."}, "notes": ["The barrier is the least energy, above the lowest form of one isolated vacancy, at which the hops that were found join into an endless path. The energy to make the vacancy, its binding to other defects, and zero-point motion are left out.", "The potential's own figures and the size corrections come from structures that the learned potential PET-MAD relaxed and DFT didn't. The potential was trained on r²SCAN, and has no notion of charge.", "Each energy has its own size correction, for the strain between the defect and its periodic copies, which the potential finds in a cell of 288 atoms. By a sum over point charges, the charge's interaction with its copies makes the barrier too high by about 1.1 eV divided by the static permittivity, which wasn't calculated.", "HSE06 samples the supercell's whole zone with one special k-point.", "The search follows a limited number of forms and hops, and can miss a lower path.", "Fixed settings of the search for hops, unless a run says otherwise: BFGS relaxes the defect's forms to 0.015 eV/Å or for 150 steps, whichever comes first. Each hop is first relaxed halfway along, in up to 5 of the roomiest ways past the atoms in between. Only hops that may bear on a barrier, and a few more, get a band, by one of those ways. Another way gets one only if its middle lies below that band's top, so a lower way can be missed. A band starts with 5 to 9 images between its ends, and has springs of 1 eV/Å² and the improved tangent. FIRE moves it to 0.3 eV/Å or for 25 steps, and then, with its top image climbing and looser limits for the others, to 0.04 eV/Å or for 80 steps. A band that passes a resting place is split there. A top image that hasn't settled is then moved on its own, by BFGS. A hop is given up if its ends relax to other places, if over 0.12 eV/Å is left on its top image, or if an atom jumps over 2.2 Å between images. In a larger cell BFGS relaxes each form and saddle to 0.01 eV/Å or for 110 steps, with a saddle kept from moving along its band. Any band still running 120 minutes into the search is stopped, and so is any relaxation at 180 minutes.", "Fixed settings of DFT's correction of a hop: it takes up to 10 quasi-Newton steps, which start from the potential's force constants and move no atom over 0.2 Å. They end once the next is predicted to change the energy by under 0.02 eV, or 0.06 after the last that is allowed, and that change is added. A saddle whose first forces reach 0.15 eV/Å (rms) is also tested by a step off it, if any step is left. HSE06 takes its own such steps after the semilocal functional's, from that one's geometry and force constants wherever it has settled the cell.", "The remaining notes are on the crystal's structure and ground state.", "In a compound of low-spin Fe, Co or Ni without moments, the gap in r²SCAN+U can be too wide as well as too narrow."], "values": {"barrier_eV": 1.53, "path_crosses_the_crystal": "in the ac plane", "hops_calculated_in_DFT": [{"between": "two Ba sites", "length_Å": 4.12, "saddle_above_the_lowest_form_eV": 1.53}], "neighbours_of_the_moving_ion": {"at_the_limiting_saddle": "2 O at 2.44 Å and 4 Ni at 2.95 to 3.43 Å", "nearest_other_atom_there": "O at 3.19 Å", "nearest_O_there_had_they_not_moved": "1.97 Å", "nearest_O_when_it_is_on_its_lattice_site": "8 at 2.70 to 2.95 Å"}, "size_correction_in_the_barrier_eV": -0.1, "by_the_learned_potential_alone": {"barrier_eV": 1.61, "energies_along_the_limiting_hop_without_size_correction_eV": [0.0, 0.15, 0.59, 1.29, 1.71, 1.21, 0.45, 0.09, 0.0], "limiting_hop_bows_by_Å": 0.1}}, "structure": {"cell": {"a": 5.73, "b": 9.23, "c": 4.749}, "sites": [["Ba", "4c", 0, 0.3456, 0.25], ["Ni", "4a", 0, 0, 0], ["O", "8g", 0.2196, 0.0804, 0.25]], "relaxed_in": "r²SCAN+U (U = 2.4 eV on Ni)", "starting_structure": "a calculated one from the Materials Project"}, "ground_state": {"method": "r²SCAN+U", "program": "dft", "energy_above_hull_meV_per_atom": 22, "magnetic_order": "none"}, "notes_on_the_results": {"notes": ["The supercell has 48 atoms and repeats every 9.2 Å, with the crystal's lattice held. The vacancy is made by removing Ba²⁺, against a uniform background charge, so no polaron goes with it. The lattice is r²SCAN+U's, and HSE06's own could give another barrier. The potential has no notion of charge, so its own energies may be those of another charge.", "For comparison, r²SCAN+U by the DFT code puts the limiting saddle 1.64 eV above the same form of the vacancy, with the same correction for the cell's size, where HSE06 has 1.53.", "On the vacancy as r²SCAN+U had relaxed it, HSE06 found forces of 0.17 eV/Å (rms), and took 1 step, which moved atoms by up to 0.04 Å. On the saddle as r²SCAN+U had relaxed it, HSE06 found forces of 0.20 eV/Å (rms), and took 1 step, which moved atoms by up to 0.06 Å.", "Of 5 candidate hops, the potential has a finished band for 2. With no correction for the cell's size, it has the limiting hop's top at 1.71 eV. The lowest hop that this calculation left to the potential is one of 3.71 Å in the bc plane, with its top at 2.14 eV. Those with no finished band include one of 4.75 Å along c, whose roughly relaxed middle lies at 3.15 eV.", "HSE06's barrier was sought only for the easiest path. In the semilocal functional, the easiest path takes 1.64 eV, and joining hops into one network in all three directions takes 1.98 eV, by a calculation that rests partly on structures which only the potential relaxed.", "In the supercell the potential has 1.71 eV for the saddle that limits its own easiest path, and on the same structures, with no atom moved, a second potential, PET-OMat, has 1.78 eV."]}, "run_times": {"this_property": ["HSE06 single point, 6 runs: from 9 s (8 atoms, 48 k-points) to 32 s (47 atoms, 1 k-point, charged cell) on 16 vCPUs (AMD EPYC), summing to 2.5 min.", "r²SCAN+U single point, 6 runs: from 7 s (8 atoms, 48 k-points) to 23 s (47 atoms, 1 k-point, charged cell) on 4 vCPUs (AMD EPYC), summing to 1.7 min.", "The learned potential PET-MAD, relaxations and nudged elastic bands for a vacancy's hops, then single points of the smaller cell in PET-OMat (47 atoms, at least 2 paths, minima and saddles relaxed again with 287 atoms): 1.9 min on 16 vCPUs (AMD EPYC).", "The learned potential PET-MAD, finite-difference Hessian to precondition DFT's steps, 2 runs (47 atoms): 27 to 40 s each on 4 vCPUs.", "Together these used 81 vCPU-minutes."]}}